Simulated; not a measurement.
{"material": "amorphous SiO₂/largely crystalline HfO₂ with an oxide layer of 75% Al and 25% Po", "family": "dipole layers between amorphous silica and largely crystalline hafnia", "design": {"dopant": "Po", "codopant": "Al", "share": 75}, "added_cations_1e14_per_cm2": {"Al": 5.44, "Po": 1.81}, "method": "Learned potentials made this structure. NEP89 quenched the two films, and PET-MAD relaxed them, and then, with every mass set to 25 u, melted the middle of the stack at 5000 K, held it at 3200 K for 4.5 ps, cooled it to 1400 K in 9 ps and then to 100 K, and relaxed it. r²SCAN at 500 eV (PAW, Γ point, dipole correction) then relaxed it for up to 12 steps, towards 0.12 eV/Å. Atoms tagged 0 stayed where the potentials put them, and those tagged 2 moved as one body. The undoped stacks' and crystalline oxides' values were calculated beforehand in the DFT code, with the same PAW files. A threshold shift is the vacuum step of a blank, which is the same stack with a layer of HfO₂, less this stack's.", "check_against_measurements": "This method missed its check: for six elements, differences between mean shifts were 0.32 V off, where 0.25 was allowed and predicting no change gives 0.44. That supports a large change's direction, and not its size. The other quantities are unchecked. Measured with Al alone, in other stacks: +40 mV for each 10¹⁴/cm² (Suarez-Segovia et al., IEEE Electron Device Letters), and +0.12 V for 0.56 nm of its oxide (Zheng et al., IEEE Transactions on Electron Devices, 2022). No measured shift was compared for Po.", "limits": "There is no silicon channel, gate metal or fixed charge, and the layer was put at the interface by hand. The potentials have no explicit long-range electrostatics. PET-MAD's energies favour large dipoles more than r²SCAN's do, so it probably exaggerates differences between layers. The slab's free faces can set its gap. The melt's height is fixed by an assumed volume for each oxide, which the added thickness mostly repeats.", "note": "This is one small glass. Its step scatters from glass to glass by 0.6 to 1.2 V, depending on the layer, so only the mean of many is a prediction. A state's shares are as the DFT code divides it among the atoms, and another division would give other shares.", "zero_of_the_shifts": "The blank only adds HfO₂ to HfO₂, which should shift nothing, yet its vacuum step lies 0.26 ± 0.05 V from that of the stack with no layer, for an unknown cause. So the zero of these shifts is unsure by about that much, and those from the blank were mostly more negative than the measured ones.", "threshold_shift_of_all_cells_V": {"mean": -0.368, "standard_error": 0.079, "cells": 126, "mean_from_the_stack_with_no_layer": -0.106}, "r2SCAN": {"vacuum_step_hafnia_less_silica_eV": 2.012, "slab_gap_eV": 2.277, "highest_filled_state_shares": {"O": 0.95, "Si": 0.0, "Hf": 0.05, "Al": 0.0, "Po": 0.0}, "lowest_empty_state_shares": {"O": 0.68, "Si": 0.31, "Hf": 0.0, "Al": 0.01, "Po": 0.0}, "threshold_shift_V": -3.401, "largest_force_left_eV_per_angstrom": 1.344, "dopants": {"Al": {"effective_coordination_number": 3.93, "oxygen_bond_angstrom": 1.766, "share_of_its_oxygens_on_Si": 0.35, "share_of_its_oxygens_on_Hf": 0.45}, "Po": {"effective_coordination_number": 3.52, "oxygen_bond_angstrom": 2.029, "share_of_its_oxygens_on_Si": 0.0, "share_of_its_oxygens_on_Hf": 0.57}}, "Si_O_Si_bridges": 43, "oxygens_on_one_Si": 9, "O_O_bonds": 0}, "structure_from_the_learned_potentials": {"cell_angstrom": [10.5, 10.5, 29.0], "elements": "O O O Si O O Si Si O O O O O O Si O O Si Si O O O Si O O Si Si Si Si O O O Si Si O O O O O O O O O Si O Si O O O O O O Si Si Si O Si O Si O Si O O Si O Si Si O O O O O O O Hf O O O Hf O O O Hf O O O O Hf Hf Hf O Hf Hf Hf O Hf Hf O Hf O Hf Hf O O O Hf Hf O O O O O Hf O O O Hf O O O Hf Hf O Hf O Hf Hf O O O O O O O O O Hf O O O O O O O O O O Al O O Al Po O O Al O Al O O Po O O Al O Al", "tags": "001010111011001110000110000011110101011110001100110011000111111100001100212122211211121222112121112111212212211112122212222121111112221122221212111111111111111111111", "positions_angstrom": [[1.993, 1.491, 8.969], [4.124, 2.274, 7.572], [1.022, 10.463, 11.343], [9.264, 4.665, 6.047], [8.813, 9.26, 10.353], [5.684, 2.677, 5.54], [4.726, 10.115, 9.625], [3.941, 4.321, 11.073], [7.952, 1.136, 10.244], [8.797, 4.752, 7.602], [7.331, 8.492, 12.453], [1.001, 5.842, 9.94], [2.145, 7.383, 8.032], [10.11, 0.345, 8.724], [6.57, 5.623, 10.496], [8.805, 0.295, 12.609], [3.584, 3.678, 9.658], [0.971, 0.713, 7.961], [4.201, 2.12, 5.966], [4.209, 0.537, 5.604], [8.827, 8.846, 6.057], [4.713, 3.156, 11.904], [8.624, 0.072, 9.255], [0.707, 1.694, 6.678], [6.186, 9.282, 6.036], [2.077, 8.446, 6.799], [9.853, 7.606, 6.367], [4.667, 9.713, 6.424], [4.859, 1.577, 11.673], [2.357, 8.961, 12.946], [5.552, 8.694, 16.417], [6.63, 4.679, 9.181], [0.854, 7.152, 8.996], [8.894, 4.03, 11.326], [7.365, 2.613, 7.671], [5.033, 5.54, 11.021], [4.688, 10.034, 8.013], [3.437, 9.558, 10.471], [1.085, 6.534, 12.672], [0.678, 8.304, 10.134], [3.565, 0.812, 12.429], [10.065, 7.369, 7.993], [2.804, 2.816, 5.393], [7.881, 3.848, 8.589], [4.814, 1.177, 10.11], [7.858, 1.319, 11.885], [1.689, 9.894, 7.404], [1.978, 3.761, 7.67], [10.373, 4.416, 11.799], [7.029, 7.126, 10.123], [3.549, 8.567, 6.124], [7.71, 10.076, 8.06], [2.577, 10.024, 11.801], [1.13, 5.446, 11.548], [2.926, 2.761, 8.539], [8.186, 3.61, 5.374], [1.425, 3.113, 6.284], [6.081, 9.452, 10.241], [4.077, 9.396, 16.256], [8.035, 2.236, 14.861], [7.216, 8.519, 10.89], [8.37, 2.805, 12.23], [6.287, 1.164, 12.317], [10.431, 9.243, 11.187], [9.304, 6.249, 5.631], [7.235, 2.443, 6.049], [7.643, 9.903, 6.45], [7.726, 0.898, 5.758], [8.908, 3.531, 9.792], [2.554, 4.69, 11.763], [0.268, 4.088, 5.714], [0.856, 7.983, 5.815], [8.303, 4.744, 23.573], [9.461, 8.216, 19.947], [1.759, 2.991, 23.197], [0.236, 4.317, 15.836], [8.301, 1.245, 23.569], [0.288, 9.992, 21.812], [9.674, 8.242, 22.098], [4.09, 1.226, 19.907], [6.265, 10.215, 19.014], [0.286, 2.994, 21.81], [5.607, 8.146, 18.577], [8.808, 0.276, 17.715], [9.555, 4.832, 19.927], [3.011, 9.999, 21.614], [4.139, 8.382, 19.974], [1.76, 9.992, 23.199], [1.76, 6.491, 23.193], [7.011, 6.492, 23.201], [2.946, 8.267, 16.233], [2.767, 2.921, 19.428], [4.426, 8.244, 22.096], [2.65, 10.026, 19.463], [3.054, 8.244, 23.565], [8.185, 9.767, 19.395], [8.242, 6.574, 19.416], [6.88, 7.979, 20.043], [7.007, 2.991, 23.198], [1.165, 10.106, 17.752], [8.245, 3.195, 19.585], [0.286, 4.611, 17.967], [0.611, 1.243, 23.625], [4.186, 4.607, 20.018], [3.054, 4.741, 23.564], [9.674, 1.242, 22.098], [0.079, 1.296, 18.172], [5.863, 8.246, 23.626], [5.536, 2.991, 21.808], [3.922, 10.142, 17.74], [9.262, 1.234, 19.951], [7.848, 8.436, 17.771], [5.362, 1.276, 18.088], [3.012, 6.494, 21.61], [4.166, 3.05, 17.9], [5.538, 6.494, 21.811], [4.421, 1.241, 22.098], [0.613, 4.745, 23.623], [6.621, 6.355, 17.904], [8.262, 9.992, 21.614], [7.009, 9.992, 23.198], [9.672, 4.743, 22.098], [8.304, 8.242, 23.571], [5.468, 4.647, 18.485], [0.613, 8.24, 23.624], [2.701, 6.461, 19.446], [1.166, 8.196, 17.023], [6.469, 1.046, 16.516], [1.918, 2.02, 14.395], [4.707, 2.612, 14.655], [7.02, 4.883, 19.791], [8.26, 6.492, 21.615], [0.288, 6.492, 21.804], [5.862, 4.742, 23.622], [6.516, 2.716, 18.805], [6.651, 4.415, 16.344], [4.425, 4.742, 22.094], [5.86, 1.242, 23.624], [3.007, 2.988, 21.611], [3.053, 1.244, 23.574], [1.683, 4.686, 19.571], [8.258, 2.996, 21.614], [1.408, 6.309, 17.669], [5.54, 9.993, 21.805], [1.746, 8.223, 19.248], [10.073, 1.294, 15.958], [0.414, 8.135, 15.19], [3.489, 1.402, 14.405], [4.27, 6.434, 18.242], [7.658, 7.031, 15.279], [7.319, 8.522, 16.094], [0.041, 2.757, 14.649], [8.082, 9.778, 15.092], [7.722, 5.142, 11.543], [7.706, 5.9, 16.561], [1.403, 2.849, 17.84], [8.531, 9.287, 13.486], [9.122, 5.856, 17.589], [3.97, 10.428, 15.066], [6.496, 3.492, 14.54], [9.366, 3.043, 17.974], [1.524, 1.207, 19.738], [8.194, 0.852, 16.116], [10.061, 8.643, 12.651], [1.035, 7.977, 13.61]]}, "structure_after_r2SCAN": {"cell_angstrom": [10.5, 10.5, 29.0], "elements": "O O O Si O O Si Si O O O O O O Si O O Si Si O O O Si O O Si Si Si Si O O O Si Si O O O O O O O O O Si O Si O O O O O O Si Si Si O Si O Si O Si O O Si O Si Si O O O O O O O Hf O O O Hf O O O Hf O O O O Hf Hf Hf O Hf Hf Hf O Hf Hf O Hf O Hf Hf O O O Hf Hf O O O O O Hf O O O Hf O O O Hf Hf O Hf O Hf Hf O O O O O O O O O Hf O O O O O O O O O O Al O O Al Po O O Al O Al O O Po O O Al O Al", "tags": "001010111011001110000110000011110101011110001100110011000111111100001100212122211211121222112121112111212212211112122212222121111112221122221212111111111111111111111", "positions_angstrom": [[1.993, 1.491, 8.969], [4.124, 2.274, 7.572], [1.015, 10.41, 11.343], [9.264, 4.665, 6.047], [8.799, 9.198, 10.309], [5.684, 2.677, 5.54], [4.7, 10.079, 9.633], [3.95, 4.243, 11.084], [7.946, 1.106, 10.232], [8.797, 4.752, 7.602], [7.294, 8.408, 12.396], [0.979, 5.805, 9.883], [2.145, 7.383, 8.032], [10.11, 0.345, 8.724], [6.561, 5.577, 10.506], [8.853, 0.141, 12.471], [3.658, 3.704, 9.595], [0.971, 0.713, 7.961], [4.201, 2.12, 5.966], [4.209, 0.537, 5.604], [8.827, 8.846, 6.057], [4.654, 3.048, 11.906], [8.63, 0.041, 9.265], [0.707, 1.694, 6.678], [6.186, 9.282, 6.036], [2.077, 8.446, 6.799], [9.853, 7.606, 6.367], [4.667, 9.713, 6.424], [4.845, 1.472, 11.754], [2.304, 8.842, 12.909], [5.606, 8.245, 16.331], [6.616, 4.652, 9.172], [0.854, 7.152, 8.996], [8.886, 3.96, 11.326], [7.365, 2.613, 7.671], [5.05, 5.458, 11.081], [4.688, 10.034, 8.013], [3.412, 9.452, 10.426], [1.078, 6.466, 12.575], [0.644, 8.284, 10.135], [3.586, 0.604, 12.428], [10.065, 7.369, 7.993], [2.804, 2.816, 5.393], [7.881, 3.848, 8.589], [4.768, 1.117, 10.162], [7.876, 1.248, 11.888], [1.689, 9.894, 7.404], [1.978, 3.761, 7.67], [10.379, 4.327, 11.744], [6.971, 7.08, 10.074], [3.549, 8.567, 6.124], [7.71, 10.076, 8.06], [2.561, 9.904, 11.774], [1.118, 5.361, 11.483], [2.926, 2.761, 8.539], [8.186, 3.61, 5.374], [1.425, 3.113, 6.284], [6.079, 9.42, 10.194], [4.104, 8.892, 16.201], [8.227, 1.653, 14.666], [7.196, 8.468, 10.837], [8.36, 2.741, 12.23], [6.311, 1.061, 12.314], [10.406, 9.207, 11.22], [9.304, 6.249, 5.631], [7.235, 2.443, 6.049], [7.643, 9.903, 6.45], [7.726, 0.898, 5.758], [8.896, 3.48, 9.775], [2.527, 4.589, 11.698], [0.268, 4.088, 5.714], [0.856, 7.983, 5.815], [8.365, 4.222, 23.53], [9.529, 7.717, 19.876], [1.82, 2.469, 23.154], [0.237, 3.856, 15.817], [8.362, 0.722, 23.526], [0.349, 9.47, 21.769], [9.735, 7.719, 22.055], [4.161, 0.712, 19.812], [6.337, 9.739, 18.832], [0.347, 2.471, 21.767], [5.661, 7.675, 18.534], [8.804, -0.144, 17.651], [9.615, 4.305, 19.884], [3.072, 9.477, 21.571], [4.202, 7.873, 19.914], [1.821, 9.47, 23.156], [1.821, 5.968, 23.15], [7.072, 5.969, 23.158], [2.961, 7.782, 16.16], [2.819, 2.434, 19.396], [4.487, 7.722, 22.052], [2.705, 9.52, 19.44], [3.115, 7.722, 23.522], [8.25, 9.267, 19.344], [8.304, 6.073, 19.424], [6.959, 7.548, 19.982], [7.068, 2.469, 23.155], [1.197, 9.594, 17.721], [8.309, 2.667, 19.553], [0.334, 4.122, 17.953], [0.672, 0.72, 23.582], [4.228, 4.096, 19.972], [3.115, 4.219, 23.521], [9.735, 0.72, 22.055], [0.148, 0.806, 18.129], [5.924, 7.723, 23.583], [5.597, 2.468, 21.764], [3.965, 9.636, 17.674], [9.332, 0.708, 19.896], [7.931, 7.982, 17.666], [5.387, 0.813, 18.071], [3.074, 5.971, 21.566], [4.233, 2.557, 17.842], [5.6, 5.971, 21.768], [4.482, 0.719, 22.055], [0.674, 4.222, 23.58], [6.688, 5.921, 17.937], [8.323, 9.47, 21.571], [7.07, 9.47, 23.155], [9.733, 4.22, 22.055], [8.365, 7.72, 23.528], [5.551, 4.169, 18.478], [0.674, 7.717, 23.581], [2.778, 5.943, 19.404], [1.19, 7.694, 17.017], [6.54, 1.062, 16.34], [1.892, 1.535, 14.358], [4.616, 2.153, 14.54], [7.087, 4.358, 19.747], [8.322, 5.97, 21.572], [0.35, 5.969, 21.761], [5.923, 4.22, 23.579], [6.54, 2.142, 18.898], [6.782, 3.897, 16.586], [4.486, 4.22, 22.05], [5.921, 0.719, 23.581], [3.068, 2.465, 21.568], [3.114, 0.721, 23.53], [1.735, 4.189, 19.538], [8.319, 2.473, 21.571], [1.473, 5.804, 17.619], [5.601, 9.471, 21.762], [1.807, 7.713, 19.186], [10.199, 0.83, 15.914], [0.406, 7.795, 15.193], [3.45, 0.927, 14.462], [4.331, 5.918, 18.182], [7.654, 6.49, 15.264], [7.373, 8.023, 16.013], [0.074, 2.304, 14.629], [8.049, 9.388, 15.054], [7.762, 5.118, 11.497], [7.766, 5.441, 16.603], [1.456, 2.359, 17.808], [8.507, 9.177, 13.419], [9.198, 5.41, 17.594], [4.032, 9.931, 15.009], [6.481, 2.74, 14.912], [9.402, 2.544, 17.912], [1.596, 0.706, 19.693], [8.323, 0.45, 16.061], [10.05, 8.533, 12.646], [1.02, 7.825, 13.614]]}, "run_times": ["melt and quench of 2 cells with the learned potential PET-MAD, 64 runs (165 atoms): 3,810 to 7,407 s each on 4 vCPUs (AMD EPYC).", "r²SCAN relaxation, 127 runs (165 atoms): 298 to 1,766 s each on 16 vCPUs (AMD EPYC, Intel Xeon).", "HSE06 single point, 4 runs (165 atoms): 636 to 881 s each on 16 vCPUs (AMD EPYC, Intel Xeon)."]}